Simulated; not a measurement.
{"formula": "K2Hg2(SO3)Cl4", "space_group": "P2_1/m", "property": "electric field gradients and quadrupole couplings", "method": {"name": "r²SCAN", "program": "dft", "known_error": "These runs use's own PAW data, which differ from the ground state's."}, "notes": ["The gradients are for atoms at rest. Vzz is the tensor's principal value of largest size. A coupling is the size of eQVzz/h, for the isotope's tabulated quadrupole moment Q (Stone, IAEA, INDC(NDS)-0833, 2021). A site's number counts its element's sites in the structure's order.", "Spin–orbit coupling is left out, which can move the gradients at and beside Hg. In our tests it moved some heavy elements' by next to nothing, and Bi's in Bi₂Se₃ by over half.", "The remaining notes are on the crystal's structure and ground state.", "The gap in r²SCAN is typically 20 to 30% too narrow, by our tests."], "caution": "Some of these results are doubtful; see the notes after them.", "values": {"sites": {"K1": {"Vzz_1e21_V_per_m2": 0.165, "asymmetry": 0.91, "isotope": "39K", "quadrupole_coupling_size_MHz": 0.24, "highest_NQR_line_MHz": 0.136}, "K2": {"Vzz_1e21_V_per_m2": -2.35, "asymmetry": 0.5, "isotope": "39K", "quadrupole_coupling_size_MHz": 3.43, "highest_NQR_line_MHz": 1.79}, "Hg1": {"Vzz_1e21_V_per_m2": -48.1, "asymmetry": 0.04, "Vzz_axis": "along its bonds to Cl and S", "isotope": "201Hg", "quadrupole_coupling_size_MHz": 450, "highest_NQR_line_MHz": 225}, "Hg2": {"Vzz_1e21_V_per_m2": -46.2, "asymmetry": 0.04, "Vzz_axis": "towards a neighbouring Cl", "isotope": "201Hg", "quadrupole_coupling_size_MHz": 432, "highest_NQR_line_MHz": 216}, "O1": {"Vzz_1e21_V_per_m2": 11.7, "asymmetry": 0.1, "isotope": "17O", "quadrupole_coupling_size_MHz": 7.26, "highest_NQR_line_MHz": 2.17}, "O2": {"Vzz_1e21_V_per_m2": 12.1, "asymmetry": 0.24, "isotope": "17O", "quadrupole_coupling_size_MHz": 7.5, "highest_NQR_line_MHz": 2.22}, "S": {"Vzz_1e21_V_per_m2": -2.98, "asymmetry": 0.24, "isotope": "33S", "quadrupole_coupling_size_MHz": 5.0, "highest_NQR_line_MHz": 2.52}, "Cl1": {"Vzz_1e21_V_per_m2": -7.97, "asymmetry": 0.51, "isotope": "35Cl", "quadrupole_coupling_size_MHz": 15.7, "highest_NQR_line_MHz": 8.2}, "Cl2": {"Vzz_1e21_V_per_m2": 21.5, "asymmetry": 0.02, "isotope": "35Cl", "quadrupole_coupling_size_MHz": 42.5, "highest_NQR_line_MHz": 21.3}, "Cl3": {"Vzz_1e21_V_per_m2": 19.0, "asymmetry": 0.08, "isotope": "35Cl", "quadrupole_coupling_size_MHz": 37.5, "highest_NQR_line_MHz": 18.8}, "Cl4": {"Vzz_1e21_V_per_m2": 12.9, "asymmetry": 0.39, "isotope": "35Cl", "quadrupole_coupling_size_MHz": 25.4, "highest_NQR_line_MHz": 13.0}}}, "structure": {"cell": {"a": 9.612, "b": 5.997, "c": 10.253, "beta": 110.57}, "sites": [["K", "2e", 0.1014, 0.25, 0.1776], ["K", "2e", 0.628, 0.25, 0.9444], ["Hg", "2e", 0.0857, 0.25, 0.6336], ["Hg", "2e", 0.613, 0.25, 0.4723], ["O", "2e", 0.3521, 0.25, 0.9184], ["O", "4f", 0.1384, 0.0471, 0.9331], ["S", "2e", 0.1905, 0.25, 0.8823], ["Cl", "2e", 0.3382, 0.25, 0.5325], ["Cl", "2e", 0.4793, 0.25, 0.2311], ["Cl", "2e", 0.7769, 0.25, 0.7085], ["Cl", "2e", 0.9185, 0.25, 0.391]], "relaxed_in": "r²SCAN", "starting_structure": "a calculated one from the Materials Project"}, "ground_state": {"method": "r²SCAN", "program": "dft", "energy_above_hull_meV_per_atom": 36, "magnetic_order": "none"}, "notes_on_the_results": {"notes": ["We haven't compared a gradient at Hg1 and Hg2 with measurement, so the known error doesn't cover it.", "Where the asymmetry is near 1, Vzz's sign and axis say little."]}, "run_times": {"this_property": ["r²SCAN single point with electric field gradients (24 atoms, 80 k-points): 46 s on 4 vCPUs (Intel Xeon)."]}}